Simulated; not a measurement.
{"formula": "K2NiAs2", "space_group": "Cmcm", "property": "effective masses", "method": {"name": "r²SCAN+rVV10 without spin–orbit coupling or phonons, as the bare bands' conductivity masses, averaged over each edge's carriers at 300 K", "program": "The DFT code and BoltzTraP2 26.3.1", "known_error": "We have no test on the edges of a gap that may lie between d levels, whose masses depend strongly on the functional."}, "notes": ["A carrier's mass is the harmonic mean over directions.", "The distance to the next band is the least at one k-point, among the states within 0.1 eV of the edge.", "Values are capped at 50 mₑ. A heavier mass is only rough, and the interpolation's noise can make it far too light.", "Coordinates of k are in the reciprocal axes of the conventional cell."], "caution": "Some of these results are doubtful; see the notes after them.", "structure": {"cell": {"a": 6.54, "b": 13.788, "c": 5.689}, "sites": [["K", "4c", 0, 0.2073, 0.25], ["K", "4c", 0, 0.5914, 0.25], ["Ni", "4a", 0, 0, 0], ["As", "8g", 0.185, 0.8978, 0.25]], "relaxed_in": "r²SCAN+rVV10", "starting_structure": "a measured one from the Crystallography Open Database"}, "values": {"electron_mass_mₑ": 0.31, "electron_masses_by_direction_mₑ": {"along a": 0.12, "along c": 0.87, "along b": 24}, "electron_density_of_states_mass_mₑ": 1.4, "effective_density_of_conduction_states_at_300_K_per_cm3": 4e+19, "conduction_bottom_at": "near k = (0.49, 0, 0)", "distance_to_the_next_conduction_band_eV": 0.09, "hole_mass_mₑ": 1.5, "hole_masses_by_direction_mₑ": {"along c": 0.5, "along b": "over 50", "along a": "over 50"}, "hole_density_of_states_mass_mₑ": 7.5, "effective_density_of_valence_states_at_300_K_per_cm3": 5.1e+20, "valence_top_at": "zone-boundary point k = (0, 1, 0)", "distance_to_the_next_valence_band_eV": 0.61}, "ground_state": {"method": "r²SCAN+rVV10", "program": "dft", "energy_above_hull_meV_per_atom": 0, "magnetic_order": "none"}, "notes_on_the_results": {"notes": ["The valence band comes within 0.02 eV of its top at a point near k = (0.49, 0, 0) too.", "Holes, whose edge lies at the zone-boundary point k = (0, 1, 0): 0.50 mₑ along c, 93 along b and 290 along a, with a harmonic mean of 1.49. Their band comes within 0.02 eV of that edge at a point near k = (0.49, 0, 0), where the gap counts as direct. Their density-of-states mass, with all bands and valleys, is 7.49 mₑ. At the edge's own wavevector, the next band lies 0.90 eV lower. Among the states within 0.1 eV of the edge, that vertical distance falls to about 0.61 eV.", "The gap of these bands, 0.33 eV, is well under HSE06's with spin–orbit coupling, 1.40, but HSE06 can overstate the gaps of such compounds, so either may be the nearer.", "The remaining notes are on the crystal's structure and ground state.", "In r²SCAN+rVV10, a gap as narrow as this crystal's is often half the real one, or less."]}, "run_times": {"this_property": ["r²SCAN+rVV10 single point with band energies, 6 runs (10 atoms, 96 k-points): from 6 s (bands at 50 k-points) to 17 s (bands at 246 k-points) on 16 vCPUs (AMD EPYC), summing to 75 s.", "r²SCAN+rVV10 single point with band energies (10 atoms, 96 k-points, bands at 1 k-point): 10 s on 4 vCPUs (AMD EPYC).", "BoltzTraP2, band interpolation and Boltzmann transport (10 atoms, 3 bands, 766 irreducible k-points): 19 s on 4 vCPUs (AMD EPYC).", "Together these used 22 vCPU-minutes."]}}